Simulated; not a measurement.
{"formula": "Ti2W2C3", "space_group": "C2/m", "property": "optical response and colour of a metal", "method": {"name": "r²SCAN", "program": "dft", "known_error": "In our tests on 21 metals, its reflectance near 633 nm missed the measured one by 4 percentage points in the median, but by 19 to 28 in copper, TiN and AuAl₂, and in an earlier test by 38 in VN."}, "notes": ["The spectrum is that of independent particles, without local fields or spin–orbit coupling. The free electrons' damping isn't calculated, but taken as 0.1 eV. The transitions between bands are smeared by 0.1 eV, and their lifetimes, which would smooth peaks and dips, are left out.", "A reflectance is a flat surface's at normal incidence, and the colour is that of its mirror reflection in daylight. They and ε are means over polarisations. The film is free-standing and has that mean ε, and the sunlight is AM1.5G. The sphere is far smaller than the wavelength, and a value for a range is a mean over photon energy.", "The lowest plasmon is taken as the first energy at which ε₁ rises through zero with an ε₂ under 2, or under 5 if that zero is sharp."], "values": {"unscreened_plasma_energy_of_free_electrons_eV": 4.12, "least_unscreened_plasma_energy_over_polarisations_eV": 3.34, "polarisation_of_plasmon_and_onset": "in the direction in which the crystal conducts best", "lowest_plasmon_eV": null, "interband_onset_eV": null, "reflectance_percent": {"450 nm": 48, "550 nm": 51, "633 nm": 52, "650 nm": 53}, "permittivity_at_633_nm": {"ε1": 4.8, "ε2": 22}, "interband_ε2": {"0.5 eV": 29, "0.75 eV": 24, "1 eV": 25, "1.25 eV": 27, "1.5 eV": 29, "2 eV": 22, "3 eV": 17, "5 eV": 12}, "colour_CIELAB": {"L*": 77, "a*": 0, "b*": 3, "C*": 3}, "sunlight_absorbed_by_an_opaque_piece_percent": 46, "daylight_through_a_10_nm_film_percent": 21, "width_of_hyperbolic_range_eV": 0.0, "absorption_of_a_small_sphere_in_water_um2_per_um3": {"400 to 700 nm": 12, "700 to 1350 nm": 4.2}, "mean_interband_ε2_from_800_to_2500_nm": 26}, "structure": {"cell": {"a": 10.062, "b": 3.038, "c": 5.25, "beta": 101.19}, "sites": [["Ti", "4i", 0.3739, 0, 0.1255], ["W", "4i", 0.1291, 0, 0.3651], ["C", "2a", 0, 0, 0], ["C", "4i", 0.2518, 0, 0.7532]], "relaxed_in": "r²SCAN", "starting_structure": "a calculated one, made by putting other elements into a structure from the Materials Project or the Crystallography Open Database and relaxing it with the learned potential PET-OMat"}, "ground_state": {"method": "r²SCAN", "program": "dft", "energy_above_hull_meV_per_atom": 57, "magnetic_order": "none"}, "notes_on_the_results": {"notes": ["The free electrons' plasma energy is 4.12 eV (4.5 along b, 4.4 at 43° from c and 3.3 at 32° from a). The plasmon is given for light polarised in the direction in which the crystal conducts best. That polarisation's ε₁ first rises through zero at 0.78 eV, but with an ε₂ of 28 that is too damped to count as a plasmon. That polarisation has no plasmon up to 24 eV.", "Up to 8 eV, the mean ε₂ of the transitions between bands has a local peak of 29 at 1.5 eV. For light polarised in the direction in which the crystal conducts best, the ε₂ of the transitions between bands is already over 1 at 0.3 eV, the lowest energy that is looked at, so no onset is given.", "At 633 nm, depending on the polarisation, the reflectance runs from 51 to 53%, a contrast of 3 points by the unrounded values.", "The absorption of a small sphere of it in water has no strong, clear peak between 0.5 and 5 eV, but rises to 41 μm² per μm³ by 5 eV. The sphere's plasmon needs ε₁ near −3.5 and a small ε₂.", "From 2.95 eV to 6.12 eV, ε₁ is negative for one polarisation and positive for another, and that is the widest of several such stretches. But to count as hyperbolic it has to be larger in size than ε₂ in both, and no such range is 0.05 eV wide. Within that stretch it comes nearest at 3.32 eV, where ε is −1.2 + 16i along b and 4.6 + 16i at 23° from c."]}, "run_times": {"this_property": ["r²SCAN single point with independent-particle optics (7 atoms, 784 k-points, 80 bands, k·p interpolation between the k-points): 2.4 min on 4 vCPUs (Intel Xeon)."]}}